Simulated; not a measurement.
{"formula": "YNiHf2N4", "space_group": "Cmcm", "property": "orbital make-up of the electronic states", "method": {"name": "r²SCAN, with Löwdin's projections of the states", "program": "our DFT code", "known_error": "In our tests on 61 crystals, our DFT code and VASP agreed within 0.05 eV on a centre and 1 point on a share nine times in ten, but another choice of orbitals often changes a share by 10 to 60% of itself, and typically moves a centre by 0.1 eV, or by 0.3 for an early metal's d and 0.7 for a metal's p."}, "notes": ["Our DFT code projects the states on free atoms' orbitals, made orthogonal by Löwdin's method, and our own script averages over energy, so counts and shares are approximate.", "A shell's centre is the mean energy of the middle 80% of its filled states, over all its element's atoms, and its marks are the means around their 10% and 90% points. Its count includes its share of the bonds, so a formally empty shell has one too.", "What a shell has below the lowest energy that is counted, as in the 2s bands of N, O and F, is left out, so its count can be short.", "Energies are from the Fermi level, and states are counted down to −12 eV. A shell may have gaps between its marks, so its centre is a mean and needn't be a level. Weight in a distant band can pull a mark far out, and the centre too.", "Densities of states are of both spins, and are converged to about 5%, except beside narrow peaks and in dips. Those at the Fermi level are averaged over about 0.1 eV, so beside a steep edge they take in its tail.", "The rest of the states lies in shells that aren't named, such as most elements' outer s, or in no orbital, as between the atoms. Most metals' empty p shells aren't projected on, so their neighbours' counts and shares take in part of that weight.", "The d shell of Y is wide enough to take in part of the neighbours' states, so its weight in the filled states and at the Fermi level can be too high.", "These states are calculated without spin–orbit coupling, which would split Hf 5d.", "The remaining notes are on the crystal's structure and ground state.", "r²SCAN can give a metal moments that are too large, or that the real one lacks, and can choose the wrong order."], "caution": "The crystal's structure or ground state is in some doubt; see the notes after the results.", "structure": {"cell": {"a": 3.199, "b": 10.774, "c": 10.994}, "sites": [["Y", "4c", 0, 0.1095, 0.25], ["Ni", "4c", 0, 0.8464, 0.25], ["Hf", "8f", 0, 0.3678, 0.0567], ["N", "4a", 0, 0, 0], ["N", "4c", 0, 0.4521, 0.25], ["N", "8f", 0, 0.2685, 0.6125]], "relaxed_in": "r²SCAN", "starting_structure": "a calculated one from the Alexandria database"}, "values": {"filled_shells": {"Y 4d": {"electrons_per_atom": 1.5, "centre_eV": -3.69, "lower_mark_eV": -6.0, "upper_mark_eV": -1.0}, "Ni 3d": {"electrons_per_atom": 8.5, "centre_eV": -2.42, "lower_mark_eV": -5.1, "upper_mark_eV": -0.6}, "Hf 5d": {"electrons_per_atom": 2.1, "centre_eV": -4.11, "lower_mark_eV": -6.1, "upper_mark_eV": -1.4}, "N 2p": {"electrons_per_atom": 4.2, "centre_eV": -3.98, "lower_mark_eV": -5.9, "upper_mark_eV": -1.3}}, "states_at_the_fermi_level_per_eV_per_atom": 0.22, "mean_states_per_eV_per_atom_in_ranges_from_the_fermi_level": {"−1.5 to 0 eV": 0.5, "−0.3 to 0 eV": 0.25, "0 to 0.3 eV": 0.21, "0 to 1.5 eV": 0.13}, "shares_at_the_fermi_level_percent": {"Ni 3d": 50, "N 2p": 32, "Hf 5d": 11, "Y 4d": 3, "the rest": 4}, "states_at_the_fermi_level_per_eV_per_atom_of_its_element": {"Y 4d": 0.059, "Ni 3d": 0.85, "Hf 5d": 0.098, "N 2p": 0.14}}, "ground_state": {"method": "r²SCAN", "program": "our DFT code", "energy_above_hull_meV_per_atom": 54, "magnetic_order": "antiferromagnetic", "kind_of_order_is_decided_in_this_method": false}, "notes_on_the_results": {"notes": ["Within 1.5 eV of the Fermi level the density of states, per eV and atom and averaged over about 0.1 eV, is highest (0.72) at −1.25 eV. It stays above half of that from −2.23 to −0.28 eV, which reaches beyond those 1.5 eV. Within 1.5 eV of the Fermi level it is lowest (0.060) at the upper end of that range.", "The remaining notes are on the crystal's structure and ground state.", "The magnetic order is undecided, since the lowest states are too close to rank with confidence."]}, "run_times": {"this_property": ["Our DFT code, r²SCAN single point with density of states (16 atoms, 576 k-points, 2,646-point k-mesh for the density of states, spin-polarised): 15 min on 16 vCPUs (Intel Xeon)."]}}